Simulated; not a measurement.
{"material": "CaAg on 4H-SiC(0001)", "family": "contacts to silicon carbide", "design": {"semiconductor": "4H-SiC", "face": "(0001)", "contact": "CaAg"}, "name": "CaAg on 4H-SiC(0001)", "semiconductor": "4H-SiC", "semiconductor_face": "(0001)", "contact": "CaAg", "contact_structure": "relaxed from COD 1509163", "contact_space_group": "Cmcm", "spin": "none, so any magnetic order is left out", "terminating_element": null, "segregated_element": null, "method": "Periodic cells of alternating semiconductor and contact, each with two interfaces and its own orientation of the contact, which takes the strain. The learned potential PET-MAD chose each cell's endings and arrangement. Our DFT code then relaxed all but the semiconductor's middle in r²SCAN (PAW, 480 eV). A barrier joins r²SCAN's Fermi level to the bulk's HSE06 band edges through the electrostatic potential in that middle, with spin–orbit coupling in the valence edge. It is the named face's, and the interface energy is the mean of that face's and the opposite one's. The interface energy is against the bulk semiconductor and the strained contact, whose strain energy is the learned potential's, at the chemical potentials given, which are in the middle of any range that is left free, and against the pure element for any added atoms. That with no reservoir has each cell at the potentials that favour it least, of those that the two crystals allow. A relaxation has settled once its forces are under 0.12 eV/Å and the next step promises under 0.03 eV, or once they are under 0.35 eV/Å and two steps have gained under 0.03 eV.", "check_against_measurements": {"summary": "This method failed its comparison with measurements on such contacts. Against 8 published barriers of cleanly laid or reacted contacts on bare 6H-SiC, it was 0.39 eV off (root mean square), and 0.18 eV too high on average. Seven more, on oxygen-covered 3C-SiC, were 0.71 eV too low. Over all 15, the difference between two contacts was 0.51 eV off, which is worse than the 0.41 eV of predicting none, and had the right sign in only 12 of 23 pairs that differ by 0.2 eV or more. Most compounds, and interface energies, are unchecked. The calculated gaps are 0.11 to 0.14 eV under the measured ones in Hara's thesis (Kyoto University). So these values are this method's, and aren't known to be a real contact's.", "properties": {}}, "notes": ["on this polar face the barrier is rough, as the potential's slope in the semiconductor's middle is followed in a straight line to the face", "every interface is clean and at 0 K; the search lets the outer 3 to 4 Å of each crystal mix, which for a reactive metal can take up most or all of the contact, as that may be only 11 Å thick", "the search is short and can miss the lowest arrangement, and the barriers have no image lowering or band bending", "the k-mesh is shifted to leave out the zone's centre, so states at a band's very edge aren't sampled; a negative barrier means that the Fermi level lies in the band, and its size is rough", "VASP supplied the band edges' small steps from the k-mesh to the true extrema, and the spin–orbit shift", "the search could add or remove outer atoms, so the element that meets the contact needn't be the one that usually ends this face"], "electron_barrier_eV": 1.27, "hole_barrier_eV": 1.87, "hse06_band_gap_eV": 3.14, "interface_energy_J_per_m2": 1.52, "interface_energy_with_no_reservoir_J_per_m2": 1.72, "values_are": "means over the cells", "cells_without_a_result": 0, "barrier_standard_error_eV": 0.16, "barrier_standard_error_is": "from the 0.27 eV by which such a contact's cells usually scatter", "chemical_potentials_against_the_elements_eV": {"Si": -0.36, "C": -0.36, "Ca": -0.31, "Ag": -0.31}, "cells": [{"contact_face": "(130)", "contact_strains_percent": [-0.1, -4.4], "area_angstrom2": 73.7, "formula": "C81Ag17Ca22Si82", "electron_barrier_eV": 1.52, "hole_barrier_eV": 1.62, "interface_energy_J_per_m2": 1.39, "rough_electron_barrier_at_the_opposite_face_eV": 2.56, "k_mesh": [4, 4, 1], "largest_force_eV_per_angstrom": 0.056, "relaxation_settled": true, "thickest_mixed_layer_angstrom": 0.5, "contact_atoms": 39, "contact_atoms_over_3.6_angstrom_from_the_semiconductors": 23, "structure_from_the_learned_potential": {"lattice_angstrom": [[9.227, 0.0, 0.0], [-4.614, 7.991, 0.0], [4.635, -3.426, 37.009]], "species": ["Ca", "Ca", "Ag", "Ag", "Ag", "Ag", "Ca", "Ca", "Ca", "Ca", "Ca", "Ca", "C", "C", "C", "C", "C", "C", "C", "C", "C", "Si", "Si", "Si", "Si", "Si", "Si", "Si", "Si", "Si", "C", "C", "C", "C", "C", "C", "C", "C", "C", "Si", "Si", "Si", "Si", "Si", "Si", "Si", "Si", "Si", "C", "C", "C", "C", "C", "C", "C", "C", "C", "Si", "Si", "Si", "Si", "Si", "Si", "Si", "Si", "Si", "C", "C", "C", "C", "C", "C", "C", "C", "C", "Si", "Si", "Si", "Si", "Si", "Si", "Si", "Si", "Si", "C", "C", "C", "C", "C", "C", "C", "C", "C", "Si", "Si", "Si", "Si", "Si", "Si", "Si", "Si", "Si", "C", "C", "C", "C", "C", "C", "C", "C", "C", "Si", "Si", "Si", "Si", "Si", "Si", "Si", "Si", "Si", "C", "C", "C", "C", "C", "C", "C", "C", "C", "Si", "Si", "Si", "Si", "Si", "Si", "Si", "Si", "Si", "C", "C", "C", "C", "C", "C", "C", "C", "C", "Si", "Si", "Si", "Si", "Si", "Si", "Si", "Si", "Si", "C", "C", "C", "C", "C", "C", "C", "C", "C", "Si", "Si", "Si", "Si", "Si", "Si", "Si", "Si", "Si", "Ag", "Si", "Ca", "Ca", "Ca", "Ca", "Ag", "Ag", "Ag", "Ag", "Ca", "Ca", "Ca", "Ca", "Ag", "Ag", "Ag", "Ag", "Ca", "Ca", "Ca", "Ca", "Ag", "Ag", "Ag", "Ag", "Ca", "Ca"], "cartesian_positions_angstrom": [[5.025, 0.633, -15.491], [1.1, 0.636, -15.492], [5.327, 3.82, -14.638], [0.802, 3.824, -14.639], [7.676, 0.099, -14.257], [-1.548, 7.908, -12.88], [-1.543, 4.695, -12.395], [5.926, 1.683, -12.329], [0.204, 1.686, -12.326], [3.068, 3.327, -12.28], [1.345, 6.318, -12.232], [4.797, 6.317, -12.233], [3.072, 5.323, -10.529], [7.685, 2.659, -10.437], [-0.025, 5.325, -10.418], [-3.058, 5.324, -10.417], [3.072, -0.0, -10.428], [4.617, 2.647, -10.411], [1.527, 2.646, -10.411], [6.136, 0.015, -10.404], [0.01, 0.015, -10.402], [4.633, 4.424, -9.833], [1.511, 4.424, -9.834], [3.073, 7.13, -9.832], [-3.057, 7.111, -9.81], [-0.025, 7.112, -9.811], [3.072, 1.754, -9.814], [-1.541, 4.43, -9.734], [6.153, 1.775, -9.716], [-0.007, 1.775, -9.714], [4.609, 4.44, -7.897], [1.541, 4.441, -7.898], [3.074, 7.096, -7.895], [-3.071, 7.103, -7.878], [-0.007, 7.103, -7.879], [3.074, 1.768, -7.88], [-1.539, 4.434, -7.844], [6.153, 1.776, -7.835], [-0.004, 1.776, -7.834], [3.075, 3.549, -7.273], [4.614, 6.214, -7.272], [1.536, 6.214, -7.271], [-1.538, 6.219, -7.248], [4.605, 0.881, -7.248], [1.545, 0.881, -7.247], [6.141, 3.557, -7.239], [0.009, 3.558, -7.239], [7.688, 0.873, -7.236], [1.538, 6.215, -5.357], [4.612, 0.886, -5.345], [3.076, 3.551, -5.358], [4.613, 6.214, -5.358], [7.689, 0.883, -5.34], [6.149, 3.553, -5.341], [-1.538, 6.215, -5.345], [1.539, 0.886, -5.344], [0.003, 3.553, -5.341], [3.076, 7.098, -4.733], [6.149, 1.774, -4.73], [4.61, 4.441, -4.734], [-3.077, 7.101, -4.733], [0.002, 1.774, -4.73], [-1.538, 4.44, -4.73], [0.001, 7.101, -4.733], [3.076, 1.776, -4.733], [1.541, 4.441, -4.734], [3.076, 7.103, -2.836], [6.152, 1.776, -2.836], [4.614, 4.44, -2.836], [-3.076, 7.103, -2.836], [0.0, 1.776, -2.836], [-1.538, 4.44, -2.836], [0.0, 7.103, -2.836], [3.076, 1.776, -2.836], [1.538, 4.44, -2.836], [0.0, 0.0, -2.205], [7.69, 2.664, -2.205], [6.152, 5.327, -2.205], [-1.538, 7.991, -2.205], [1.538, 2.664, -2.205], [0.0, 5.327, -2.205], [1.538, 7.991, -2.205], [4.614, 2.664, -2.205], [3.076, 5.327, -2.205], [0.0, 0.0, -0.312], [7.69, 2.664, -0.312], [6.152, 5.327, -0.312], [-1.538, 7.991, -0.312], [1.538, 2.664, -0.312], [0.0, 5.327, -0.312], [1.538, 7.991, -0.312], [4.614, 2.664, -0.312], [3.076, 5.327, -0.312], [3.076, 7.103, 0.312], [6.152, 1.776, 0.312], [4.614, 4.44, 0.312], [-3.076, 7.103, 0.312], [0.0, 1.776, 0.312], [-1.538, 4.44, 0.312], [0.0, 7.103, 0.312], [3.076, 1.776, 0.312], [1.538, 4.44, 0.312], [3.076, 7.103, 2.199], [6.152, 1.776, 2.199], [4.614, 4.44, 2.199], [-3.076, 7.103, 2.199], [0.0, 1.776, 2.199], [-1.538, 4.44, 2.199], [0.0, 7.103, 2.199], [3.076, 1.776, 2.199], [1.538, 4.44, 2.199], [1.538, 6.215, 2.83], [4.614, 0.888, 2.83], [3.076, 3.552, 2.83], [4.614, 6.215, 2.83], [7.69, 0.888, 2.83], [6.152, 3.552, 2.83], [-1.538, 6.215, 2.83], [1.538, 0.888, 2.83], [0.0, 3.552, 2.83], [1.542, 6.214, 4.722], [4.618, 0.89, 4.727], [3.076, 3.558, 4.726], [4.61, 6.214, 4.722], [7.69, 0.89, 4.73], [6.154, 3.554, 4.734], [-1.537, 6.212, 4.728], [1.536, 0.89, 4.728], [-0.001, 3.554, 4.734], [3.076, 7.103, 5.348], [6.156, 1.78, 5.357], [4.614, 4.442, 5.353], [-3.082, 7.098, 5.335], [-0.003, 1.78, 5.356], [-1.538, 4.438, 5.367], [0.006, 7.098, 5.335], [3.077, 1.784, 5.334], [1.538, 4.442, 5.353], [-3.085, 7.096, 7.216], [0.011, 7.096, 7.216], [3.077, 1.785, 7.219], [3.077, 7.105, 7.238], [1.54, 4.444, 7.251], [4.614, 4.444, 7.251], [-0.007, 1.783, 7.257], [6.16, 1.783, 7.257], [-1.537, 4.435, 7.278], [-1.537, 7.984, 7.784], [-4.613, 7.993, 7.864], [1.539, 7.993, 7.865], [4.617, 2.669, 7.867], [1.536, 2.668, 7.866], [6.148, 5.331, 7.887], [0.005, 5.33, 7.886], [3.076, 5.333, 7.887], [-1.538, 2.663, 7.931], [-1.539, 7.969, 9.628], [-4.612, 7.995, 9.753], [1.534, 7.995, 9.753], [0.005, 5.332, 9.803], [6.143, 5.333, 9.804], [3.074, 5.336, 9.784], [4.613, 2.667, 9.773], [1.536, 2.668, 9.772], [7.688, 2.655, 9.889], [3.074, 1.713, 10.275], [-0.02, 7.135, 10.356], [-3.058, 7.136, 10.358], [3.074, 7.119, 10.422], [0.04, 1.741, 10.466], [6.11, 1.742, 10.469], [-1.54, 4.482, 10.496], [1.55, 4.44, 10.458], [4.599, 4.44, 10.46], [-1.531, 7.904, 12.382], [3.085, 7.53, 12.764], [3.076, 3.04, 12.881], [-1.523, 2.769, 12.93], [5.557, 5.717, 13.155], [0.613, 5.727, 13.158], [5.516, 0.901, 13.175], [0.654, 0.895, 13.182], [3.087, 5.03, 15.184], [-1.526, 4.827, 15.343], [3.082, -0.022, 15.518], [7.704, 0.006, 15.588], [5.342, 2.935, 16.047], [0.83, 2.939, 16.049], [0.742, 6.041, 16.522], [5.43, 6.034, 16.524], [3.087, 1.986, 17.999], [7.702, 2.048, 17.995], [-1.529, 5.126, 18.56], [3.083, 5.134, 18.332], [5.36, 0.09, 18.992], [0.81, 0.088, 18.992], [0.81, 3.165, 19.22], [5.363, 3.165, 19.219], [-1.526, 7.084, 21.4], [3.087, 7.311, 20.985], [7.7, 2.246, 21.162], [3.084, 2.178, 21.207]]}, "structure_relaxed_in_r2scan": {"lattice_angstrom": [[9.227, 0.0, 0.0], [-4.614, 7.991, 0.0], [4.631, -3.482, 36.999]], "species": ["Ca", "Ca", "Ag", "Ag", "Ag", "Ag", "Ca", "Ca", "Ca", "Ca", "Ca", "Ca", "C", "C", "C", "C", "C", "C", "C", "C", "C", "Si", "Si", "Si", "Si", "Si", "Si", "Si", "Si", "Si", "C", "C", "C", "C", "C", "C", "C", "C", "C", "Si", "Si", "Si", "Si", "Si", "Si", "Si", "Si", "Si", "C", "C", "C", "C", "C", "C", "C", "C", "C", "Si", "Si", "Si", "Si", "Si", "Si", "Si", "Si", "Si", "C", "C", "C", "C", "C", "C", "C", "C", "C", "Si", "Si", "Si", "Si", "Si", "Si", "Si", "Si", "Si", "C", "C", "C", "C", "C", "C", "C", "C", "C", "Si", "Si", "Si", "Si", "Si", "Si", "Si", "Si", "Si", "C", "C", "C", "C", "C", "C", "C", "C", "C", "Si", "Si", "Si", "Si", "Si", "Si", "Si", "Si", "Si", "C", "C", "C", "C", "C", "C", "C", "C", "C", "Si", "Si", "Si", "Si", "Si", "Si", "Si", "Si", "Si", "C", "C", "C", "C", "C", "C", "C", "C", "C", "Si", "Si", "Si", "Si", "Si", "Si", "Si", "Si", "Si", "C", "C", "C", "C", "C", "C", "C", "C", "C", "Si", "Si", "Si", "Si", "Si", "Si", "Si", "Si", "Si", "Ag", "Si", "Ca", "Ca", "Ca", "Ca", "Ag", "Ag", "Ag", "Ag", "Ca", "Ca", "Ca", "Ca", "Ag", "Ag", "Ag", "Ag", "Ca", "Ca", "Ca", "Ca", "Ag", "Ag", "Ag", "Ag", "Ca", "Ca"], "cartesian_positions_angstrom": [[5.04, 0.621, -15.497], [1.109, 0.603, -15.503], [5.351, 3.808, -14.678], [0.803, 3.802, -14.685], [7.676, 0.077, -14.248], [-1.544, 7.918, -12.733], [-1.544, 4.703, -12.357], [5.932, 1.683, -12.294], [0.198, 1.693, -12.298], [3.071, 3.353, -12.188], [1.369, 6.308, -12.168], [4.77, 6.305, -12.167], [3.073, 5.324, -10.519], [7.687, 2.661, -10.444], [-0.026, 5.323, -10.417], [-3.056, 5.323, -10.418], [3.074, 0.001, -10.406], [4.622, 2.648, -10.407], [1.524, 2.647, -10.409], [6.138, 0.019, -10.403], [0.009, 0.019, -10.405], [4.64, 4.423, -9.816], [1.507, 4.423, -9.816], [3.073, 7.136, -9.815], [-3.054, 7.114, -9.796], [-0.025, 7.114, -9.795], [3.074, 1.751, -9.794], [-1.54, 4.428, -9.719], [6.158, 1.778, -9.7], [-0.01, 1.778, -9.702], [4.609, 4.442, -7.894], [1.54, 4.442, -7.895], [3.075, 7.098, -7.893], [-3.073, 7.104, -7.878], [-0.004, 7.104, -7.877], [3.075, 1.772, -7.877], [-1.539, 4.436, -7.844], [6.153, 1.777, -7.834], [-0.004, 1.777, -7.835], [3.075, 3.552, -7.266], [4.613, 6.214, -7.266], [1.538, 6.214, -7.266], [-1.539, 6.221, -7.246], [4.605, 0.882, -7.245], [1.545, 0.882, -7.245], [6.141, 3.559, -7.236], [0.009, 3.559, -7.236], [7.689, 0.874, -7.234], [1.538, 6.215, -5.355], [4.612, 0.886, -5.345], [3.076, 3.552, -5.356], [4.614, 6.215, -5.356], [7.69, 0.883, -5.34], [6.148, 3.554, -5.341], [-1.538, 6.216, -5.345], [1.539, 0.886, -5.345], [0.003, 3.553, -5.341], [3.076, 7.098, -4.731], [6.149, 1.775, -4.728], [4.61, 4.441, -4.731], [-3.077, 7.102, -4.731], [0.002, 1.774, -4.728], [-1.538, 4.442, -4.728], [0.001, 7.102, -4.731], [3.076, 1.777, -4.731], [1.541, 4.441, -4.731], [3.076, 7.103, -2.836], [6.152, 1.776, -2.836], [4.614, 4.44, -2.836], [-3.076, 7.103, -2.836], [0.0, 1.776, -2.836], [-1.538, 4.44, -2.836], [0.0, 7.103, -2.836], [3.076, 1.776, -2.836], [1.538, 4.44, -2.836], [0.0, 0.0, -2.205], [7.69, 2.664, -2.205], [6.152, 5.327, -2.205], [-1.538, 7.991, -2.205], [1.538, 2.664, -2.205], [0.0, 5.327, -2.205], [1.538, 7.991, -2.205], [4.614, 2.664, -2.205], [3.076, 5.327, -2.205], [0.0, 0.0, -0.312], [7.69, 2.664, -0.312], [6.152, 5.327, -0.312], [-1.538, 7.991, -0.312], [1.538, 2.664, -0.312], [0.0, 5.327, -0.312], [1.538, 7.991, -0.312], [4.614, 2.664, -0.312], [3.076, 5.327, -0.312], [3.076, 7.103, 0.312], [6.152, 1.776, 0.312], [4.614, 4.44, 0.312], [-3.076, 7.103, 0.312], [0.0, 1.776, 0.312], [-1.538, 4.44, 0.312], [0.0, 7.103, 0.312], [3.076, 1.776, 0.312], [1.538, 4.44, 0.312], [3.076, 7.103, 2.199], [6.152, 1.776, 2.199], [4.614, 4.44, 2.199], [-3.076, 7.103, 2.199], [0.0, 1.776, 2.199], [-1.538, 4.44, 2.199], [0.0, 7.103, 2.199], [3.076, 1.776, 2.199], [1.538, 4.44, 2.199], [1.538, 6.215, 2.83], [4.614, 0.888, 2.83], [3.076, 3.552, 2.83], [4.614, 6.215, 2.83], [7.69, 0.888, 2.83], [6.152, 3.552, 2.83], [-1.538, 6.215, 2.83], [1.538, 0.888, 2.83], [0.0, 3.552, 2.83], [1.542, 6.216, 4.724], [4.619, 0.892, 4.73], [3.077, 3.56, 4.727], [4.613, 6.216, 4.724], [7.691, 0.892, 4.733], [6.155, 3.556, 4.736], [-1.537, 6.214, 4.733], [1.535, 0.892, 4.731], [-0.0, 3.556, 4.737], [3.078, 7.105, 5.348], [6.158, 1.783, 5.36], [4.617, 4.446, 5.353], [-3.081, 7.102, 5.34], [-0.004, 1.783, 5.361], [-1.537, 4.44, 5.372], [0.007, 7.101, 5.338], [3.077, 1.786, 5.334], [1.538, 4.446, 5.354], [-3.086, 7.102, 7.228], [0.012, 7.101, 7.225], [3.078, 1.79, 7.22], [3.079, 7.107, 7.239], [1.538, 4.45, 7.251], [4.618, 4.45, 7.249], [-0.006, 1.788, 7.267], [6.162, 1.787, 7.264], [-1.537, 4.44, 7.289], [-1.536, 7.99, 7.782], [-4.618, 8.0, 7.872], [1.545, 7.997, 7.867], [4.618, 2.676, 7.862], [1.539, 2.677, 7.865], [6.149, 5.336, 7.898], [0.004, 5.336, 7.898], [3.078, 5.334, 7.884], [-1.537, 2.668, 7.951], [-1.535, 7.976, 9.648], [-4.621, 8.002, 9.77], [1.548, 7.995, 9.76], [0.002, 5.346, 9.822], [6.149, 5.346, 9.824], [3.079, 5.333, 9.776], [4.614, 2.669, 9.769], [1.544, 2.672, 9.776], [7.69, 2.67, 9.907], [3.08, 1.73, 10.23], [-0.004, 7.146, 10.352], [-3.068, 7.147, 10.349], [3.077, 7.095, 10.431], [0.048, 1.759, 10.488], [6.106, 1.751, 10.478], [-1.538, 4.491, 10.536], [1.549, 4.45, 10.466], [4.605, 4.441, 10.472], [-1.56, 7.986, 12.305], [3.071, 7.249, 12.833], [3.04, 3.149, 12.739], [-1.576, 2.691, 12.868], [5.695, 5.666, 13.01], [0.408, 5.624, 12.999], [5.551, 0.745, 12.939], [0.577, 0.825, 13.005], [3.067, 5.159, 14.953], [-1.55, 4.736, 15.348], [3.066, -0.058, 15.334], [7.707, 0.066, 15.547], [5.248, 2.948, 15.989], [0.875, 2.936, 15.98], [0.726, 6.028, 16.417], [5.423, 6.027, 16.428], [3.084, 1.899, 17.953], [7.698, 2.09, 17.937], [-1.525, 5.147, 18.496], [3.08, 5.103, 18.234], [5.4, 0.047, 18.92], [0.766, 0.041, 18.931], [0.816, 3.136, 19.171], [5.352, 3.143, 19.175], [-1.516, 7.006, 21.377], [3.084, 7.245, 20.992], [7.704, 2.195, 21.134], [3.103, 2.09, 21.153]]}}, {"contact_face": "(010)", "contact_strains_percent": [-0.1, -2.7], "area_angstrom2": 73.7, "formula": "C81Ag21Ca25Si82", "electron_barrier_eV": 1.08, "hole_barrier_eV": 2.05, "interface_energy_J_per_m2": 1.54, "rough_electron_barrier_at_the_opposite_face_eV": 2.51, "k_mesh": [4, 4, 1], "largest_force_eV_per_angstrom": 0.071, "relaxation_settled": true, "thickest_mixed_layer_angstrom": 0.0, "contact_atoms": 46, "contact_atoms_over_3.6_angstrom_from_the_semiconductors": 31, "structure_from_the_learned_potential": {"lattice_angstrom": [[9.227, 0.0, 0.0], [-4.614, 7.991, 0.0], [0.089, -0.524, 39.801]], "species": ["Ca", "Ca", "Ca", "Ca", "Ca", "Ag", "Ca", "Ca", "Ca", "Ag", "Ca", "C", "C", "C", "C", "C", "C", "C", "C", "C", "Si", "Si", "Si", "Si", "Si", "Si", "Si", "Si", "Si", "C", "C", "C", "C", "C", "C", "C", "C", "C", "Si", "Si", "Si", "Si", "Si", "Si", "Si", "Si", "Si", "C", "C", "C", "C", "C", "C", "C", "C", "C", "Si", "Si", "Si", "Si", "Si", "Si", "Si", "Si", "Si", "C", "C", "C", "C", "C", "C", "C", "C", "C", "Si", "Si", "Si", "Si", "Si", "Si", "Si", "Si", "Si", "C", "C", "C", "C", "C", "C", "C", "C", "C", "Si", "Si", "Si", "Si", "Si", "Si", "Si", "Si", "Si", "C", "C", "C", "C", "C", "C", "C", "C", "C", "Si", "Si", "Si", "Si", "Si", "Si", "Si", "Si", "Si", "C", "C", "C", "C", "C", "C", "C", "C", "C", "Si", "Si", "Si", "Si", "Si", "Si", "Si", "Si", "Si", "C", "C", "C", "C", "C", "C", "C", "C", "C", "Si", "Si", "Si", "Si", "Si", "Si", "Si", "Si", "Si", "C", "C", "C", "C", "C", "C", "C", "C", "C", "Si", "Si", "Si", "Si", "Si", "Si", "Si", "Si", "Si", "Si", "Ag", "Ag", "Ag", "Ca", "Ca", "Ca", "Ca", "Ca", "Ca", "Ca", "Ca", "Ag", "Ag", "Ag", "Ag", "Ag", "Ag", "Ag", "Ag", "Ca", "Ca", "Ca", "Ca", "Ca", "Ca", "Ca", "Ca", "Ag", "Ag", "Ag", "Ag", "Ag", "Ag", "Ag", "Ag"], "cartesian_positions_angstrom": [[1.968, 6.19, -15.163], [-1.67, 4.218, -15.15], [0.946, 0.281, -15.142], [4.444, 2.116, -15.046], [-0.459, 7.151, -12.41], [6.083, 3.406, -12.315], [4.896, 6.15, -12.245], [7.463, 0.82, -12.274], [3.11, 3.476, -12.185], [1.58, 0.876, -12.215], [-0.043, 3.642, -12.171], [3.11, 5.306, -10.45], [1.501, 7.977, -10.421], [4.603, 7.977, -10.435], [7.684, 2.651, -10.426], [-0.013, 5.348, -10.42], [1.533, 2.674, -10.418], [4.614, 2.678, -10.374], [6.15, 5.322, -10.358], [-1.546, 7.99, -10.35], [3.042, 7.069, -9.838], [1.545, 4.486, -9.812], [6.123, 1.763, -9.797], [-1.551, 4.456, -9.793], [0.001, 1.758, -9.797], [3.084, 1.762, -9.789], [-3.065, 7.099, -9.776], [4.628, 4.438, -9.751], [0.009, 7.097, -9.739], [3.075, 7.098, -7.896], [1.541, 4.441, -7.888], [-0.002, 1.772, -7.886], [6.152, 1.77, -7.874], [-1.534, 4.433, -7.871], [3.077, 1.783, -7.871], [-3.084, 7.099, -7.863], [4.611, 4.44, -7.847], [-0.007, 7.102, -7.843], [7.688, 0.88, -7.265], [0.003, 3.55, -7.263], [4.607, 6.216, -7.251], [1.539, 0.887, -7.255], [6.155, 3.546, -7.25], [1.542, 6.214, -7.252], [3.074, 3.553, -7.25], [4.613, 0.892, -7.244], [-1.545, 6.207, -7.244], [1.54, 6.214, -5.348], [4.613, 0.889, -5.343], [3.074, 3.552, -5.346], [4.611, 6.216, -5.346], [7.69, 0.886, -5.354], [6.153, 3.549, -5.346], [-1.54, 6.213, -5.342], [1.538, 0.888, -5.349], [0.002, 3.55, -5.354], [3.076, 7.103, -4.731], [6.153, 1.774, -4.732], [4.614, 4.439, -4.732], [-3.078, 7.103, -4.731], [-0.0, 1.775, -4.735], [-1.537, 4.436, -4.732], [-0.0, 7.102, -4.732], [3.075, 1.776, -4.73], [1.538, 4.438, -4.731], [3.076, 7.103, -2.836], [6.152, 1.776, -2.836], [4.614, 4.44, -2.836], [-3.076, 7.103, -2.836], [0.0, 1.776, -2.836], [-1.538, 4.44, -2.836], [0.0, 7.103, -2.836], [3.076, 1.776, -2.836], [1.538, 4.44, -2.836], [0.0, 0.0, -2.205], [7.69, 2.664, -2.205], [6.152, 5.327, -2.205], [-1.538, 7.991, -2.205], [1.538, 2.664, -2.205], [0.0, 5.327, -2.205], [1.538, 7.991, -2.205], [4.614, 2.664, -2.205], [3.076, 5.327, -2.205], [0.0, 0.0, -0.312], [7.69, 2.664, -0.312], [6.152, 5.327, -0.312], [-1.538, 7.991, -0.312], [1.538, 2.664, -0.312], [0.0, 5.327, -0.312], [1.538, 7.991, -0.312], [4.614, 2.664, -0.312], [3.076, 5.327, -0.312], [3.076, 7.103, 0.312], [6.152, 1.776, 0.312], [4.614, 4.44, 0.312], [-3.076, 7.103, 0.312], [0.0, 1.776, 0.312], [-1.538, 4.44, 0.312], [0.0, 7.103, 0.312], [3.076, 1.776, 0.312], [1.538, 4.44, 0.312], [3.076, 7.103, 2.199], [6.152, 1.776, 2.199], [4.614, 4.44, 2.199], [-3.076, 7.103, 2.199], [0.0, 1.776, 2.199], [-1.538, 4.44, 2.199], [0.0, 7.103, 2.199], [3.076, 1.776, 2.199], [1.538, 4.44, 2.199], [1.538, 6.215, 2.83], [4.614, 0.888, 2.83], [3.076, 3.552, 2.83], [4.614, 6.215, 2.83], [7.69, 0.888, 2.83], [6.152, 3.552, 2.83], [-1.538, 6.215, 2.83], [1.538, 0.888, 2.83], [0.0, 3.552, 2.83], [1.542, 6.224, 4.726], [4.623, 0.887, 4.726], [3.078, 3.553, 4.725], [4.613, 6.214, 4.737], [7.682, 0.884, 4.731], [6.151, 3.552, 4.737], [-1.538, 6.217, 4.734], [1.539, 0.889, 4.729], [0.0, 3.552, 4.729], [3.078, 7.103, 5.363], [6.152, 1.779, 5.363], [4.61, 4.437, 5.358], [-3.077, 7.106, 5.352], [-0.012, 1.769, 5.335], [-1.537, 4.439, 5.352], [0.002, 7.105, 5.349], [3.09, 1.773, 5.33], [1.541, 4.453, 5.33], [3.096, 1.771, 7.217], [1.542, 4.464, 7.217], [-0.019, 1.767, 7.225], [-3.077, 7.11, 7.25], [0.002, 7.107, 7.246], [-1.535, 4.438, 7.25], [4.604, 4.436, 7.265], [6.153, 1.784, 7.274], [3.082, 7.104, 7.274], [1.538, 2.666, 7.732], [6.15, 5.328, 7.864], [-1.535, 7.991, 7.865], [-0.001, 5.334, 7.866], [1.538, 7.994, 7.888], [-1.536, 2.672, 7.897], [-4.607, 7.993, 7.897], [4.614, 2.664, 7.899], [3.074, 5.332, 7.9], [1.531, 2.662, 9.556], [6.137, 5.321, 9.733], [1.54, 7.996, 9.772], [-1.538, 7.996, 9.778], [0.002, 5.328, 9.779], [-1.527, 2.681, 9.844], [-4.595, 7.996, 9.844], [4.601, 2.659, 9.857], [3.063, 5.323, 9.858], [2.992, 1.8, 10.307], [1.514, 4.358, 10.307], [0.067, 1.818, 10.346], [0.019, 7.117, 10.443], [-3.044, 7.057, 10.448], [-1.564, 4.492, 10.449], [4.631, 4.452, 10.464], [6.168, 1.748, 10.5], [3.058, 7.137, 10.501], [1.54, 2.683, 12.279], [-1.215, 6.416, 12.625], [6.792, 0.383, 12.723], [5.543, 4.989, 12.802], [4.329, 1.974, 13.208], [2.314, 5.447, 13.213], [-4.011, 7.929, 13.251], [-1.304, 3.237, 13.266], [-0.813, 6.65, 15.657], [1.52, 2.669, 15.77], [5.039, 4.703, 15.853], [7.189, 0.61, 15.862], [4.35, 1.673, 16.553], [2.068, 5.616, 16.555], [-1.344, 3.639, 16.568], [-3.681, 7.7, 16.568], [3.234, 3.661, 18.285], [0.867, 7.615, 18.256], [-2.474, 5.692, 18.258], [-0.217, 1.664, 18.288], [6.115, 2.659, 19.042], [3.812, 6.656, 19.044], [0.353, 4.643, 19.057], [2.656, 0.678, 19.059], [3.221, 3.667, 21.544], [0.947, 7.637, 21.498], [-2.545, 5.668, 21.512], [-0.206, 1.671, 21.533], [6.076, 2.647, 22.249], [3.841, 6.663, 22.261], [0.323, 4.621, 22.286], [2.719, 0.718, 22.294], [4.853, 4.662, 24.102], [7.342, 0.649, 24.016], [-0.762, 6.648, 24.007], [1.54, 2.726, 24.206]]}, "structure_relaxed_in_r2scan": {"lattice_angstrom": [[9.227, 0.0, 0.0], [-4.614, 7.991, 0.0], [0.067, -0.532, 39.846]], "species": ["Ca", "Ca", "Ca", "Ca", "Ca", "Ag", "Ca", "Ca", "Ca", "Ag", "Ca", "C", "C", "C", "C", "C", "C", "C", "C", "C", "Si", "Si", "Si", "Si", "Si", "Si", "Si", "Si", "Si", "C", "C", "C", "C", "C", "C", "C", "C", "C", "Si", "Si", "Si", "Si", "Si", "Si", "Si", "Si", "Si", "C", "C", "C", "C", "C", "C", "C", "C", "C", "Si", "Si", "Si", "Si", "Si", "Si", "Si", "Si", "Si", "C", "C", "C", "C", "C", "C", "C", "C", "C", "Si", "Si", "Si", "Si", "Si", "Si", "Si", "Si", "Si", "C", "C", "C", "C", "C", "C", "C", "C", "C", "Si", "Si", "Si", "Si", "Si", "Si", "Si", "Si", "Si", "C", "C", "C", "C", "C", "C", "C", "C", "C", "Si", "Si", "Si", "Si", "Si", "Si", "Si", "Si", "Si", "C", "C", "C", "C", "C", "C", "C", "C", "C", "Si", "Si", "Si", "Si", "Si", "Si", "Si", "Si", "Si", "C", "C", "C", "C", "C", "C", "C", "C", "C", "Si", "Si", "Si", "Si", "Si", "Si", "Si", "Si", "Si", "C", "C", "C", "C", "C", "C", "C", "C", "C", "Si", "Si", "Si", "Si", "Si", "Si", "Si", "Si", "Si", "Si", "Ag", "Ag", "Ag", "Ca", "Ca", "Ca", "Ca", "Ca", "Ca", "Ca", "Ca", "Ag", "Ag", "Ag", "Ag", "Ag", "Ag", "Ag", "Ag", "Ca", "Ca", "Ca", "Ca", "Ca", "Ca", "Ca", "Ca", "Ag", "Ag", "Ag", "Ag", "Ag", "Ag", "Ag", "Ag"], "cartesian_positions_angstrom": [[2.009, 6.181, -15.191], [-1.619, 4.197, -15.177], [0.957, 0.288, -15.147], [4.45, 2.154, -15.042], [-0.418, 7.155, -12.36], [6.1, 3.431, -12.35], [4.864, 6.158, -12.179], [7.48, 0.84, -12.204], [3.11, 3.454, -12.133], [1.575, 0.862, -12.235], [-0.049, 3.626, -12.11], [3.109, 5.308, -10.455], [1.496, 7.974, -10.422], [4.611, 7.985, -10.436], [7.672, 2.656, -10.423], [-0.012, 5.354, -10.422], [1.53, 2.662, -10.42], [4.622, 2.677, -10.381], [6.153, 5.316, -10.358], [-1.557, 7.995, -10.351], [3.034, 7.066, -9.826], [1.545, 4.491, -9.804], [6.118, 1.763, -9.779], [-1.554, 4.458, -9.778], [0.003, 1.757, -9.781], [3.082, 1.759, -9.775], [-3.063, 7.099, -9.762], [4.634, 4.433, -9.742], [0.01, 7.097, -9.719], [3.074, 7.099, -7.9], [1.541, 4.441, -7.891], [-0.004, 1.774, -7.883], [6.15, 1.771, -7.873], [-1.536, 4.434, -7.872], [3.076, 1.783, -7.87], [-3.085, 7.099, -7.862], [4.61, 4.44, -7.85], [-0.011, 7.104, -7.842], [7.686, 0.882, -7.261], [0.001, 3.552, -7.26], [4.606, 6.216, -7.248], [1.536, 0.888, -7.252], [6.154, 3.546, -7.247], [1.54, 6.213, -7.253], [3.072, 3.554, -7.247], [4.612, 0.895, -7.24], [-1.548, 6.206, -7.24], [1.539, 6.214, -5.351], [4.613, 0.889, -5.343], [3.073, 3.552, -5.346], [4.61, 6.216, -5.346], [7.69, 0.885, -5.354], [6.152, 3.549, -5.346], [-1.541, 6.212, -5.342], [1.538, 0.888, -5.35], [0.002, 3.55, -5.354], [3.075, 7.103, -4.73], [6.153, 1.775, -4.73], [4.613, 4.439, -4.731], [-3.078, 7.103, -4.73], [-0.001, 1.775, -4.734], [-1.538, 4.436, -4.73], [-0.001, 7.102, -4.731], [3.074, 1.777, -4.729], [1.537, 4.438, -4.73], [3.076, 7.103, -2.836], [6.152, 1.776, -2.836], [4.614, 4.44, -2.836], [-3.076, 7.103, -2.836], [0.0, 1.776, -2.836], [-1.538, 4.44, -2.836], [0.0, 7.103, -2.836], [3.076, 1.776, -2.836], [1.538, 4.44, -2.836], [0.0, 0.0, -2.205], [7.69, 2.664, -2.205], [6.152, 5.327, -2.205], [-1.538, 7.991, -2.205], [1.538, 2.664, -2.205], [0.0, 5.327, -2.205], [1.538, 7.991, -2.205], [4.614, 2.664, -2.205], [3.076, 5.327, -2.205], [0.0, 0.0, -0.312], [7.69, 2.664, -0.312], [6.152, 5.327, -0.312], [-1.538, 7.991, -0.312], [1.538, 2.664, -0.312], [0.0, 5.327, -0.312], [1.538, 7.991, -0.312], [4.614, 2.664, -0.312], [3.076, 5.327, -0.312], [3.076, 7.103, 0.312], [6.152, 1.776, 0.312], [4.614, 4.44, 0.312], [-3.076, 7.103, 0.312], [0.0, 1.776, 0.312], [-1.538, 4.44, 0.312], [0.0, 7.103, 0.312], [3.076, 1.776, 0.312], [1.538, 4.44, 0.312], [3.076, 7.103, 2.199], [6.152, 1.776, 2.199], [4.614, 4.44, 2.199], [-3.076, 7.103, 2.199], [0.0, 1.776, 2.199], [-1.538, 4.44, 2.199], [0.0, 7.103, 2.199], [3.076, 1.776, 2.199], [1.538, 4.44, 2.199], [1.538, 6.215, 2.83], [4.614, 0.888, 2.83], [3.076, 3.552, 2.83], [4.614, 6.215, 2.83], [7.69, 0.888, 2.83], [6.152, 3.552, 2.83], [-1.538, 6.215, 2.83], [1.538, 0.888, 2.83], [0.0, 3.552, 2.83], [1.54, 6.224, 4.729], [4.621, 0.886, 4.729], [3.076, 3.552, 4.726], [4.613, 6.213, 4.738], [7.681, 0.884, 4.734], [6.15, 3.553, 4.738], [-1.54, 6.215, 4.734], [1.537, 0.889, 4.73], [-0.0, 3.551, 4.73], [3.079, 7.102, 5.363], [6.15, 1.781, 5.363], [4.607, 4.436, 5.357], [-3.078, 7.107, 5.351], [-0.012, 1.769, 5.337], [-1.537, 4.438, 5.352], [-0.001, 7.103, 5.35], [3.087, 1.773, 5.332], [1.54, 4.452, 5.332], [3.091, 1.771, 7.218], [1.54, 4.459, 7.218], [-0.02, 1.766, 7.227], [-3.079, 7.109, 7.248], [-0.001, 7.104, 7.248], [-1.537, 4.437, 7.249], [4.602, 4.435, 7.264], [6.151, 1.782, 7.276], [3.08, 7.102, 7.278], [1.534, 2.665, 7.738], [6.146, 5.328, 7.859], [-1.539, 7.992, 7.866], [-0.002, 5.33, 7.868], [1.534, 7.991, 7.89], [-1.537, 2.672, 7.902], [-4.608, 7.993, 7.904], [4.609, 2.663, 7.903], [3.07, 5.328, 7.904], [1.527, 2.664, 9.562], [6.135, 5.324, 9.719], [1.533, 7.993, 9.771], [-1.542, 7.999, 9.784], [-0.001, 5.327, 9.788], [-1.531, 2.678, 9.851], [-4.601, 7.999, 9.857], [4.6, 2.659, 9.869], [3.06, 5.325, 9.872], [2.987, 1.8, 10.31], [1.51, 4.36, 10.313], [0.061, 1.818, 10.344], [0.013, 7.116, 10.45], [-3.048, 7.052, 10.465], [-1.577, 4.494, 10.466], [4.633, 4.454, 10.469], [6.17, 1.743, 10.523], [3.051, 7.144, 10.523], [1.561, 2.677, 12.266], [-1.224, 6.411, 12.571], [6.806, 0.391, 12.729], [5.579, 5.008, 12.746], [4.36, 1.976, 13.152], [2.341, 5.464, 13.162], [-4.047, 7.928, 13.223], [-1.311, 3.21, 13.226], [-0.81, 6.642, 15.608], [1.535, 2.669, 15.754], [5.058, 4.704, 15.84], [7.185, 0.617, 15.874], [4.338, 1.659, 16.525], [2.061, 5.612, 16.522], [-1.316, 3.654, 16.548], [-3.652, 7.701, 16.546], [3.235, 3.66, 18.268], [0.849, 7.596, 18.242], [-2.462, 5.695, 18.255], [-0.198, 1.67, 18.279], [6.116, 2.664, 19.033], [3.826, 6.661, 19.039], [0.349, 4.638, 19.06], [2.668, 0.672, 19.051], [3.236, 3.667, 21.534], [0.941, 7.641, 21.499], [-2.538, 5.672, 21.516], [-0.203, 1.66, 21.522], [6.078, 2.64, 22.244], [3.84, 6.663, 22.264], [0.327, 4.613, 22.296], [2.736, 0.722, 22.307], [4.882, 4.665, 24.096], [7.31, 0.628, 24.03], [-0.745, 6.652, 24.034], [1.543, 2.719, 24.213]]}}, {"contact_face": "(001)", "contact_strains_percent": [-0.1, -5.7], "area_angstrom2": 65.5, "formula": "C72Ag16Ca19Si74", "electron_barrier_eV": 1.21, "hole_barrier_eV": 1.93, "interface_energy_J_per_m2": 1.64, "rough_electron_barrier_at_the_opposite_face_eV": 2.92, "k_mesh": [4, 4, 1], "largest_force_eV_per_angstrom": 0.076, "relaxation_settled": true, "thickest_mixed_layer_angstrom": 0.0, "contact_atoms": 35, "contact_atoms_over_3.6_angstrom_from_the_semiconductors": 22, "structure_from_the_learned_potential": {"lattice_angstrom": [[-1.538, 7.991, 0.0], [-7.689, -2.664, 0.0], [1.489, -2.425, 37.747]], "species": ["Ca", "Ca", "Ag", "Ca", "Ag", "Ag", "Ag", "Ca", "Ca", "Ca", "Ca", "C", "C", "C", "C", "C", "C", "C", "C", "Si", "Si", "Si", "Si", "Si", "Si", "Si", "Si", "C", "C", "C", "C", "C", "C", "C", "C", "Si", "Si", "Si", "Si", "Si", "Si", "Si", "Si", "C", "C", "C", "C", "C", "C", "C", "C", "Si", "Si", "Si", "Si", "Si", "Si", "Si", "Si", "C", "C", "C", "C", "C", "C", "C", "C", "Si", "Si", "Si", "Si", "Si", "Si", "Si", "Si", "C", "C", "C", "C", "C", "C", "C", "C", "Si", "Si", "Si", "Si", "Si", "Si", "Si", "Si", "C", "C", "C", "C", "C", "C", "C", "C", "Si", "Si", "Si", "Si", "Si", "Si", "Si", "Si", "C", "C", "C", "C", "C", "C", "C", "C", "Si", "Si", "Si", "Si", "Si", "Si", "Si", "Si", "C", "C", "C", "C", "C", "C", "C", "C", "Si", "Si", "Si", "Si", "Si", "Si", "Si", "Si", "C", "C", "C", "C", "C", "C", "C", "C", "Si", "Si", "Si", "Si", "Si", "Si", "Si", "Si", "Si", "Si", "Ag", "Ag", "Ag", "Ca", "Ca", "Ca", "Ag", "Ag", "Ca", "Ca", "Ca", "Ag", "Ca", "Ca", "Ca", "Ag", "Ag", "Ag", "Ca", "Ca", "Ca", "Ag", "Ag", "Ag"], "cartesian_positions_angstrom": [[-5.268, 5.339, -15.186], [-1.676, 0.818, -15.115], [-4.804, 0.145, -15.081], [-7.49, 1.531, -15.018], [-8.187, 4.544, -14.883], [-2.764, 3.655, -14.874], [-1.599, 2.823, -12.534], [-6.469, -1.547, -12.283], [-1.966, 6.013, -12.277], [-4.168, 0.911, -12.187], [-6.047, 3.591, -12.119], [-7.703, 2.677, -10.448], [-1.547, 7.978, -10.434], [-6.176, 5.321, -10.448], [-6.127, -0.012, -10.429], [-4.62, 2.646, -10.412], [-1.538, 2.666, -10.331], [-3.075, 5.334, -10.324], [-3.078, 0.01, -10.322], [-6.175, 1.745, -9.829], [-4.593, 4.45, -9.828], [-4.598, -0.914, -9.812], [-7.691, -0.896, -9.809], [-3.095, 7.122, -9.804], [-7.714, 4.442, -9.805], [-1.535, 4.451, -9.799], [-3.076, 1.785, -9.756], [-6.159, 1.769, -7.883], [-7.687, -0.893, -7.875], [-4.626, 4.438, -7.876], [-7.691, 4.435, -7.871], [-4.619, -0.897, -7.865], [-1.532, 4.439, -7.858], [-3.069, 7.107, -7.851], [-3.078, 1.784, -7.842], [-6.154, 3.545, -7.269], [-4.612, 6.214, -7.262], [-4.618, 0.882, -7.264], [-7.69, 0.883, -7.26], [-6.151, -1.782, -7.261], [-1.538, 6.213, -7.256], [-3.08, 3.562, -7.255], [-1.536, 0.886, -7.251], [-1.537, 0.89, -5.341], [-3.077, 3.556, -5.343], [-6.152, -1.78, -5.348], [-7.687, 0.884, -5.346], [-1.536, 6.215, -5.344], [-4.614, 6.214, -5.347], [-4.616, 0.886, -5.349], [-6.152, 3.548, -5.352], [-7.688, -0.89, -4.734], [-1.536, 4.439, -4.737], [-4.614, -0.89, -4.738], [-6.151, 1.774, -4.737], [-7.689, 4.437, -4.736], [-3.076, 7.102, -4.737], [-3.078, 1.777, -4.738], [-4.616, 4.44, -4.737], [-7.69, -0.888, -2.836], [-1.538, 4.44, -2.836], [-4.614, -0.888, -2.836], [-6.152, 1.776, -2.836], [-7.69, 4.44, -2.836], [-3.076, 7.103, -2.836], [-3.076, 1.776, -2.836], [-4.614, 4.44, -2.836], [-6.152, 0.0, -2.205], [-7.69, 2.664, -2.205], [-3.076, 0.0, -2.205], [-4.614, 2.664, -2.205], [-6.152, 5.327, -2.205], [0.0, 0.0, -2.205], [-1.538, 2.664, -2.205], [-3.076, 5.327, -2.205], [-6.152, 0.0, -0.312], [-7.69, 2.664, -0.312], [-3.076, 0.0, -0.312], [-4.614, 2.664, -0.312], [-6.152, 5.327, -0.312], [0.0, 0.0, -0.312], [-1.538, 2.664, -0.312], [-3.076, 5.327, -0.312], [-7.69, -0.888, 0.312], [-1.538, 4.44, 0.312], [-4.614, -0.888, 0.312], [-6.152, 1.776, 0.312], [-7.69, 4.44, 0.312], [-3.076, 7.103, 0.312], [-3.076, 1.776, 0.312], [-4.614, 4.44, 0.312], [-7.69, -0.888, 2.199], [-1.538, 4.44, 2.199], [-4.614, -0.888, 2.199], [-6.152, 1.776, 2.199], [-7.69, 4.44, 2.199], [-3.076, 7.103, 2.199], [-3.076, 1.776, 2.199], [-4.614, 4.44, 2.199], [-1.538, 0.888, 2.83], [-3.076, 3.552, 2.83], [-6.152, -1.776, 2.83], [-7.69, 0.888, 2.83], [-1.538, 6.215, 2.83], [-4.614, 6.215, 2.83], [-4.614, 0.888, 2.83], [-6.152, 3.552, 2.83], [-1.536, 0.886, 4.734], [-3.073, 3.554, 4.724], [-6.151, -1.776, 4.724], [-7.689, 0.889, 4.736], [-1.539, 6.218, 4.726], [-4.611, 6.217, 4.734], [-4.62, 0.893, 4.719], [-6.152, 3.553, 4.736], [-7.683, -0.892, 5.349], [-1.54, 4.447, 5.348], [-4.616, -0.879, 5.334], [-6.152, 1.777, 5.358], [-7.696, 4.44, 5.348], [-3.072, 7.102, 5.36], [-3.083, 1.776, 5.334], [-4.606, 4.438, 5.349], [-3.091, 1.773, 7.215], [-4.616, -0.871, 7.216], [-7.698, 4.439, 7.245], [-1.54, 4.451, 7.245], [-7.677, -0.894, 7.249], [-4.599, 4.436, 7.25], [-6.148, 1.776, 7.266], [-3.066, 7.101, 7.271], [-1.55, 2.656, 7.8], [-6.149, 5.344, 7.802], [-3.078, 0.004, 7.852], [-7.686, 2.665, 7.879], [-4.609, 2.66, 7.892], [-6.143, 0.001, 7.892], [-9.224, 5.33, 7.906], [-3.074, 5.328, 7.907], [-1.572, 2.647, 9.64], [-6.153, 5.369, 9.643], [-3.075, 0.002, 9.727], [-7.688, 2.664, 9.797], [-4.613, 2.658, 9.834], [-6.145, 0.003, 9.833], [-7.684, -2.651, 9.881], [-3.084, 5.318, 9.882], [-1.522, 4.36, 10.365], [-7.611, 4.466, 10.367], [-7.749, -0.807, 10.378], [-4.714, 4.452, 10.38], [-3.035, 1.747, 10.416], [-4.566, -0.905, 10.416], [-3.121, 7.131, 10.49], [-6.152, 1.776, 10.492], [-0.872, 3.237, 12.455], [-6.322, 4.454, 12.462], [-4.664, 6.378, 12.781], [-1.703, 0.828, 12.782], [-6.585, 2.019, 13.093], [-6.04, -0.848, 13.21], [-3.829, 2.978, 13.21], [-1.551, 6.214, 13.266], [-3.379, 5.033, 15.563], [-7.59, -2.263, 15.567], [-0.8, 3.336, 15.569], [-6.373, 4.336, 15.576], [-2.895, -0.109, 15.602], [-5.502, 1.393, 15.61], [-3.829, 2.828, 17.962], [-1.753, 6.333, 17.965], [-5.909, -0.78, 17.958], [-1.224, 1.258, 17.964], [-6.83, 2.139, 17.98], [-4.78, 5.762, 17.955], [-6.433, 4.286, 20.296], [-2.875, -0.097, 20.377], [-0.795, 3.385, 20.381], [-7.566, -2.181, 20.351], [-5.514, 1.362, 20.389], [-3.407, 5.0, 20.313]]}, "structure_relaxed_in_r2scan": {"lattice_angstrom": [[-1.538, 7.991, 0.0], [-7.689, -2.664, 0.0], [1.457, -2.38, 37.66]], "species": ["Ca", "Ca", "Ag", "Ca", "Ag", "Ag", "Ag", "Ca", "Ca", "Ca", "Ca", "C", "C", "C", "C", "C", "C", "C", "C", "Si", "Si", "Si", "Si", "Si", "Si", "Si", "Si", "C", "C", "C", "C", "C", "C", "C", "C", "Si", "Si", "Si", "Si", "Si", "Si", "Si", "Si", "C", "C", "C", "C", "C", "C", "C", "C", "Si", "Si", "Si", "Si", "Si", "Si", "Si", "Si", "C", "C", "C", "C", "C", "C", "C", "C", "Si", "Si", "Si", "Si", "Si", "Si", "Si", "Si", "C", "C", "C", "C", "C", "C", "C", "C", "Si", "Si", "Si", "Si", "Si", "Si", "Si", "Si", "C", "C", "C", "C", "C", "C", "C", "C", "Si", "Si", "Si", "Si", "Si", "Si", "Si", "Si", "C", "C", "C", "C", "C", "C", "C", "C", "Si", "Si", "Si", "Si", "Si", "Si", "Si", "Si", "C", "C", "C", "C", "C", "C", "C", "C", "Si", "Si", "Si", "Si", "Si", "Si", "Si", "Si", "C", "C", "C", "C", "C", "C", "C", "C", "Si", "Si", "Si", "Si", "Si", "Si", "Si", "Si", "Si", "Si", "Ag", "Ag", "Ag", "Ca", "Ca", "Ca", "Ag", "Ag", "Ca", "Ca", "Ca", "Ag", "Ca", "Ca", "Ca", "Ag", "Ag", "Ag", "Ca", "Ca", "Ca", "Ag", "Ag", "Ag"], "cartesian_positions_angstrom": [[-5.275, 5.308, -15.174], [-1.687, 0.772, -15.025], [-4.81, 0.133, -15.06], [-7.489, 1.544, -14.966], [-8.208, 4.546, -14.894], [-2.785, 3.611, -14.868], [-1.607, 2.823, -12.49], [-6.43, -1.58, -12.222], [-1.916, 6.045, -12.188], [-4.228, 0.892, -12.122], [-6.04, 3.578, -12.068], [-7.7, 2.678, -10.444], [-1.545, 7.982, -10.435], [-6.166, 5.33, -10.446], [-6.125, -0.008, -10.434], [-4.611, 2.652, -10.405], [-1.533, 2.669, -10.296], [-3.073, 5.34, -10.309], [-3.071, 0.016, -10.31], [-6.175, 1.746, -9.806], [-4.589, 4.454, -9.8], [-4.594, -0.914, -9.788], [-7.686, -0.894, -9.794], [-3.09, 7.136, -9.778], [-7.707, 4.447, -9.788], [-1.526, 4.452, -9.779], [-3.073, 1.794, -9.735], [-6.158, 1.773, -7.886], [-7.685, -0.89, -7.876], [-4.623, 4.441, -7.878], [-7.688, 4.44, -7.874], [-4.616, -0.894, -7.868], [-1.531, 4.442, -7.858], [-3.07, 7.111, -7.855], [-3.077, 1.786, -7.84], [-6.152, 3.548, -7.262], [-4.612, 6.216, -7.255], [-4.62, 0.886, -7.257], [-7.686, 0.886, -7.254], [-6.15, -1.778, -7.253], [-1.536, 6.22, -7.25], [-3.081, 3.564, -7.249], [-1.535, 0.891, -7.245], [-1.537, 0.891, -5.341], [-3.078, 3.558, -5.344], [-6.152, -1.777, -5.346], [-7.689, 0.887, -5.347], [-1.536, 6.217, -5.344], [-4.614, 6.217, -5.347], [-4.617, 0.889, -5.349], [-6.152, 3.55, -5.351], [-7.688, -0.887, -4.731], [-1.537, 4.441, -4.733], [-4.614, -0.887, -4.734], [-6.152, 1.776, -4.733], [-7.687, 4.438, -4.733], [-3.076, 7.104, -4.733], [-3.078, 1.779, -4.734], [-4.617, 4.442, -4.733], [-7.69, -0.888, -2.836], [-1.538, 4.44, -2.836], [-4.614, -0.888, -2.836], [-6.152, 1.776, -2.836], [-7.69, 4.44, -2.836], [-3.076, 7.103, -2.836], [-3.076, 1.776, -2.836], [-4.614, 4.44, -2.836], [-6.152, 0.0, -2.205], [-7.69, 2.664, -2.205], [-3.076, 0.0, -2.205], [-4.614, 2.664, -2.205], [-6.152, 5.327, -2.205], [0.0, 0.0, -2.205], [-1.538, 2.664, -2.205], [-3.076, 5.327, -2.205], [-6.152, 0.0, -0.312], [-7.69, 2.664, -0.312], [-3.076, 0.0, -0.312], [-4.614, 2.664, -0.312], [-6.152, 5.327, -0.312], [0.0, 0.0, -0.312], [-1.538, 2.664, -0.312], [-3.076, 5.327, -0.312], [-7.69, -0.888, 0.312], [-1.538, 4.44, 0.312], [-4.614, -0.888, 0.312], [-6.152, 1.776, 0.312], [-7.69, 4.44, 0.312], [-3.076, 7.103, 0.312], [-3.076, 1.776, 0.312], [-4.614, 4.44, 0.312], [-7.69, -0.888, 2.199], [-1.538, 4.44, 2.199], [-4.614, -0.888, 2.199], [-6.152, 1.776, 2.199], [-7.69, 4.44, 2.199], [-3.076, 7.103, 2.199], [-3.076, 1.776, 2.199], [-4.614, 4.44, 2.199], [-1.538, 0.888, 2.83], [-3.076, 3.552, 2.83], [-6.152, -1.776, 2.83], [-7.69, 0.888, 2.83], [-1.538, 6.215, 2.83], [-4.614, 6.215, 2.83], [-4.614, 0.888, 2.83], [-6.152, 3.552, 2.83], [-1.536, 0.885, 4.738], [-3.07, 3.551, 4.727], [-6.148, -1.78, 4.727], [-7.687, 0.886, 4.741], [-1.538, 6.215, 4.728], [-4.61, 6.215, 4.738], [-4.618, 0.89, 4.722], [-6.149, 3.551, 4.741], [-7.68, -0.896, 5.35], [-1.537, 4.445, 5.348], [-4.615, -0.881, 5.337], [-6.148, 1.774, 5.36], [-7.694, 4.436, 5.348], [-3.069, 7.099, 5.36], [-3.083, 1.774, 5.337], [-4.602, 4.435, 5.35], [-3.087, 1.77, 7.221], [-4.614, -0.875, 7.221], [-7.693, 4.433, 7.246], [-1.534, 4.445, 7.246], [-7.675, -0.898, 7.251], [-4.597, 4.432, 7.251], [-6.145, 1.772, 7.273], [-3.063, 7.096, 7.274], [-1.545, 2.652, 7.807], [-6.145, 5.339, 7.807], [-3.073, -0.002, 7.86], [-7.683, 2.659, 7.889], [-4.604, 2.657, 7.898], [-6.14, -0.005, 7.898], [-9.218, 5.326, 7.904], [-3.069, 5.32, 7.904], [-1.558, 2.639, 9.649], [-6.141, 5.355, 9.649], [-3.064, -0.008, 9.737], [-7.682, 2.658, 9.81], [-4.601, 2.65, 9.841], [-6.132, -0.004, 9.842], [-7.672, -2.652, 9.88], [-3.077, 5.307, 9.881], [-1.516, 4.353, 10.373], [-7.606, 4.461, 10.372], [-7.733, -0.816, 10.388], [-4.699, 4.442, 10.387], [-3.024, 1.736, 10.431], [-4.553, -0.916, 10.432], [-3.107, 7.122, 10.503], [-6.138, 1.768, 10.522], [-0.888, 3.211, 12.47], [-6.309, 4.486, 12.47], [-4.717, 6.45, 12.776], [-1.81, 0.85, 12.767], [-6.655, 2.063, 13.095], [-6.037, -0.786, 13.17], [-3.879, 2.957, 13.166], [-1.608, 6.256, 13.218], [-3.412, 5.071, 15.494], [-7.629, -2.252, 15.511], [-0.81, 3.374, 15.553], [-6.401, 4.327, 15.551], [-2.901, -0.104, 15.582], [-5.496, 1.384, 15.599], [-3.835, 2.845, 17.934], [-1.767, 6.341, 17.931], [-5.921, -0.787, 17.928], [-1.226, 1.26, 17.936], [-6.836, 2.142, 17.954], [-4.786, 5.754, 17.918], [-6.452, 4.302, 20.27], [-2.894, -0.109, 20.333], [-0.811, 3.402, 20.336], [-7.587, -2.179, 20.335], [-5.525, 1.356, 20.339], [-3.414, 5.011, 20.281]]}}], "notes_on_the_results": {"notes": ["the search could add or remove atoms at the chemical potentials given, as if from a reservoir, and the interface energy includes what that gained; had the two crystals been their only source, with pure elements left over, the same cells would give 1.72 J/m², or less if those elements reacted in turn"]}, "run_times": ["structure search with the learned potential PET-MAD, 3 runs (181 to 209 atoms): 873 to 911 s each on 16 vCPUs (AMD EPYC).", "r²SCAN relaxation in our DFT code, 3 runs (181 to 209 atoms): 187 to 218 s each on 16 vCPUs (AMD EPYC, Intel Xeon).", "r²SCAN single point in our DFT code (202 atoms): 805 s on 16 vCPUs (AMD EPYC).", "r²SCAN single point in our DFT code, 2 runs (181 to 209 atoms): 169 to 263 s each on 16 vCPUs (AMD EPYC)."]}